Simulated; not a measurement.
{"film": "amorphous Ga–Zn oxide (Ga:Zn = 2:1)", "defect": "one added H", "method": "Plane-wave PAW DFT in VASP 6.6.1, with the potentials In_d, Ga_d_GW, Zn, O and H, at 450 eV, in a periodic amorphous cell of about 72 metal atoms, made self-consistent at the one k-point (¼, ¼, ¼). Each run begins with a rough one in PBEsol, which in a charged cell gives a BRMIX warning, as it starts from neutral atoms. Every run is a single point at a structure that r²SCAN relaxed in our DFT code, in a cell that a learned potential had quenched. A defect's structure is a minimum from a search about one site. It needn't be the lowest there, nor its charge the stable one. The cell has one defect for about 100 O, and a uniform background cancels any charge. Its O are matched to the perfect film's by the least movement, which also names any vacant site, and a distance from the defect is from the nearest of that site and its H. r²SCAN and LAK are meta-GGAs, and HSE06 is a screened hybrid. A shift is a core electron's binding energy, as XPS sees it, less its element's mean in the perfect cell. An initial-state shift has no hole, and is that of the depth of r²SCAN's 1s level, for the metals too. A shift with the hole comes from the cost in total energy of taking an electron from one atom's O 1s, In 3d, Ga 2p or Zn 2p shell and out of the cell, while the valence electrons relax, without spin, and the atoms and the other core electrons are held. That cost less the 1s level's depth is set against its mean over eight O, or two atoms of that metal, drawn at random from the perfect cell, and the difference is added to the initial-state shift. A defect's cell is aligned with the perfect one on the levels of the half of the atoms that lie furthest from the defect. The atoms described are any hydroxyl's O, the nearest metal to any H on metal and, where electrons are trapped, the nearby metal or pair of metals whose spheres gain most s electrons in r²SCAN. Beside an H, those must also match the metals that hold the electrons in our DFT code. If that leaves no O or no metal, the most changed one is added, which is that within 4 Å whose 1s level the defect moves most, up or down. In, Ga and Zn count as bonded to O within 2.65, 2.35 and 2.5 Å, and to H within 2.45, 2.2 and 2.25, and H to O within 1.3.", "film's_making": "The film is modelled by 8 cubic, periodic and stoichiometric cells of 168 atoms, with no surface and no hydrogen of their own. A learned potential cooled each from a melt, at 10 K/ps from 1,900 to 700 K, at no pressure. r²SCAN relaxed the cells to zero pressure, though a cube keeps a shear stress of about 1 GPa, and aged them: it put a vacancy (neutral, and +2) or a proton at each O, or a hydride beside each metal atom, relaxed, undid that and relaxed again, and kept any form that was over 0.04 eV lower with no O–O or metal–metal bond. A wider search can still find lower ones. A sputtered or ALD film isn't made so, and its structure may differ.", "known_errors": "An initial-state shift can have the wrong sign beside a defect: in our first 450 or so defects, r²SCAN's hole added 0.4 to 1.0 eV at a hydroxyl, and took 0.3 to 1.0 eV from a metal with trapped electrons, 0.2 ± 0.1 from a hydride's metal and 0.1 ± 0.2 from an O beside a vacancy. Beside a charged defect that was alone, with no free carriers, the shifts would be roughly 0.2 eV higher for each positive charge and lower for each negative one, which can be 100% of them, and that isn't added. The few drawn atoms leave the zero of the shifts with a hole unsure by about 0.04 eV, or 8% of a shift of 0.5 eV. In five defects' cells, a cutoff of 600 eV or four k-points moved r²SCAN's shifts by at most 0.01 eV, or 2% of their mean size. Between gases, such shifts were within about 5% of those of PySCF with all electrons, though each metal had only two or three gases. No larger cell was tried, and no second code has repeated a film.", "lab_check": "Against hydroxyls' measured O 1s shifts in eight crystalline hydroxides and oxyhydroxides, r²SCAN's were 14% (0.16 eV) off on average, mostly too small, which passes our bar of 25%. LAK's and HSE06's were 12% off. In amorphous InGaZnO₄, ZnGa₂O₄ and ZnAl₂O₄, seven separations of O 1s from a metal's line, less the same in that metal's own oxide, were 92% (0.23 eV) off in r²SCAN, which misses that bar, though the sources themselves scatter by 0.1 to 0.3 eV. The shifts of metal–metal bonds in GaSe and InSe had the right sign and were 33% too small, but are too few for a test. No shift at a vacancy or a hydride was checked.", "series": "XPS shifts: added H atoms in amorphous Ga–Zn oxide (Ga:Zn = 2:1)", "cell": {"name": "cell 2, site 156", "atoms_with_no_defect": "Ga48 Zn24 O96", "side_Å": 12.77, "film's_density_g/cm³": 5.08}, "charge": "−1", "hydrogen_is": "a hydroxyl", "atoms_within_4_Å_of_the_defect_or_described_below,_by_their_numbers_in_this_cell,_xyz_in_Å": "H 168: 0.00 0.00 0.00; O 96: -0.21 -0.75 0.64; O 131: 0.47 1.29 -0.85; Ga 44: 0.82 0.21 2.20; Ga 37: 0.50 -2.21 -0.69; O 147: -0.20 -1.22 -2.11; Ga 31: -0.53 2.41 0.40; Ga 14: -2.33 -0.55 0.75; O 134: -1.87 1.27 1.22; Ga 26: -0.01 0.59 -2.55; O 79: 0.54 2.02 1.89; Zn 56: 2.40 1.50 -0.63; O 156: 2.34 -1.71 -0.42; O 143: -2.75 -2.26 0.08; O 100: -0.43 -3.59 0.43; O 75: -3.61 0.38 -0.27; O 114: -1.63 1.22 -3.03; O 146: 0.19 -0.84 3.60; O 103: -2.56 -1.11 2.60; O 161: -2.06 3.34 -0.45; Ga 12: 3.15 0.67 2.34; O 139: 1.92 -2.70 2.23", "about_this_form": ["Its H is bonded as at charge +1, and metals nearby trap the two further electrons. Except in Ga-rich films with no In, such forms nearly always lie over their site's form at +1 in HSE06, even with the Fermi level at the conduction edge."], "atoms": [{"line": "O 1s of atom 96", "is": "a hydroxyl's O", "neighbours_(and_how_many_O_each_metal_has)": "Ga at 2.10 Å (5 O), Ga at 2.10 Å (3 O), Ga at 2.13 Å (5 O); H at 1.010 Å", "from_the_defect_Å": 1.01, "in_the_perfect_film": "Ga at 1.86 Å (4 O), Ga at 1.87 Å (4 O), Ga at 1.94 Å (5 O)", "moved_from_there_Å": 0.44, "initial-state_shift_in_r²SCAN_eV": 1.25, "of_which_the_change_from_the_perfect_film_eV": 0.98, "shift_with_the_hole_eV": {"r²SCAN": 1.4, "LAK": 1.52, "HSE06": 1.43}}, {"line": "Ga 2p of atom 44", "is": "a metal with a share of the trapped electrons", "neighbours": "O at 1.86, 1.86 and 2.10 Å; nearest metal Ga at 2.38 Å", "from_the_defect_Å": 2.36, "in_the_perfect_film": "O at 1.79, 1.85, 1.87 and 1.89 Å; nearest metal Ga at 2.94 Å", "moved_from_there_Å": 0.78, "s_electrons_gained_in_r²SCAN": 0.11, "initial-state_shift_in_r²SCAN_eV": 0.24, "of_which_the_change_from_the_perfect_film_eV": 0.22, "shift_with_the_hole_eV": {"r²SCAN": -0.19, "LAK": -0.2, "HSE06": -0.2}}, {"line": "Ga 2p of atom 12", "is": "a metal with a share of the trapped electrons", "neighbours": "O at 1.87, 1.89 and 1.97 Å; nearest metal Ga at 2.38 Å", "from_the_defect_Å": 3.97, "in_the_perfect_film": "O at 1.82, 1.82, 1.85 and 1.93 Å; nearest metal Zn at 2.81 Å", "moved_from_there_Å": 0.25, "s_electrons_gained_in_r²SCAN": 0.1, "initial-state_shift_in_r²SCAN_eV": 0.01, "of_which_the_change_from_the_perfect_film_eV": -0.06, "shift_with_the_hole_eV": {"r²SCAN": -0.42, "LAK": -0.43, "HSE06": -0.46}}], "other_atoms_within_4_Å": {"columns": "the atom (and its neighbours), its distance from the defect in Å, its initial-state shift in r²SCAN, and the change in that from the perfect film, in eV", "rows": ["O 131 (Ga2Zn) 1.61 0.51 0.46", "Ga 37 (5 O) 2.37 0.53 0.23", "O 147 (Ga2Zn) 2.45 0.17 0.18", "Ga 31 (5 O, was 4 O) 2.50 -0.15 -0.45", "Ga 14 (5 O, was 4 O) 2.51 0.28 -0.13", "O 134 (Ga3, was Ga2) 2.57 -0.56 -0.73", "Ga 26 (4 O) 2.62 0.09 0.28", "O 79 (Ga2Zn) 2.82 -0.69 -0.61", "Zn 56 (4 O, was 5 O) 2.90 0.33 0.49", "O 156 (Ga3) 2.92 0.10 0.17", "O 143 (Ga3) 3.56 -0.22 -0.13", "O 100 (Ga4) 3.64 0.74 0.25", "O 75 (Ga3) 3.64 -0.34 -1.20", "O 114 (GaZn2) 3.65 -0.69 0.00", "O 146 (Ga2Zn) 3.71 0.22 -0.03", "O 103 (Ga2Zn2) 3.82 0.79 -0.14", "O 161 (Ga2Zn2) 3.95 0.06 -0.64", "O 139 (Ga2Zn) 3.99 0.14 0.06"]}, "initial-state_shifts_in_r²SCAN_of_the_cell's_95_O_other_than_a_hydroxyl's": {"mean_change_from_the_perfect_film_of_the_13_within_4_Å_eV": -0.18, "greatest_eV": {"here": 0.97, "at_the_same_sites_in_the_perfect_film": 0.93}, "number_over_+0.8_eV": {"here": 1, "at_the_same_sites_in_the_perfect_film": 3}}, "rough_addition_to_the_shifts_beside_the_defect_if_it_were_alone,_with_no_background_or_free_carriers,_as_a_point_charge_in_the_film's_calculated_static_permittivity_eV": -0.26, "mean_seconds_for_one_hole_on_16_vCPUs,_with_the_last_two_starting_from_r²SCAN's_orbitals": {"the start in PBEsol": 252, "r²SCAN": 328, "LAK": 342, "HSE06": 2702}, "run_times": ["r²SCAN ground state, with core levels and field gradients, in VASP, 2 runs (168 to 169 atoms): 451 to 571 s each on 16 vCPUs (AMD EPYC, Intel Xeon).", "single points with a core hole in r²SCAN, then LAK, then HSE06, in VASP, 3 runs (169 atoms): 3,599 to 3,642 s each on 16 vCPUs (AMD EPYC, Intel Xeon).", "LAK ground state, with core levels and field gradients, in VASP (169 atoms): 463 s on 16 vCPUs (AMD EPYC).", "HSE06 ground state, with core levels and field gradients, in VASP (169 atoms): 3,593 s on 16 vCPUs (AMD EPYC)."]}